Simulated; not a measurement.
{"formula": "PN2H", "space_group": "P2/c", "property": "orbital make-up of the electronic states", "method": {"name": "r²SCAN, with Löwdin's projections of the states", "program": "our DFT code", "known_error": "In our tests on 61 crystals, our DFT code and VASP agreed within 0.05 eV on a centre and 1 point on a share nine times in ten, but another choice of orbitals often changes a share by 10 to 60% of itself, and typically moves a centre by 0.1 eV, or by 0.3 for an early metal's d and 0.7 for a metal's p."}, "notes": ["Our DFT code projects the states on free atoms' orbitals, made orthogonal by Löwdin's method, and our own script averages over energy, so counts and shares are approximate.", "A shell's centre is the mean energy of the middle 80% of its filled states, over all its element's atoms, and its marks are the means around their 10% and 90% points. Its count includes its share of the bonds, so a formally empty shell has one too.", "What a shell has below the lowest energy that is counted, as in the 2s bands of N, O and F, is left out, so its count can be short.", "Energies are from the valence-band top, and states are counted down to −12 eV. A shell may have gaps between its marks, so its centre is a mean and needn't be a level. Weight in a distant band can pull a mark far out, and the centre too.", "The shares of the highest filled and the lowest empty state are means over any states that are degenerate with them. Those within 0.3 eV can differ, since a flatter band nearby can outweigh that state.", "The rest of the states lies in shells that aren't named, such as most elements' outer s, or in no orbital, as between the atoms.", "The remaining notes are on the crystal's structure and ground state.", "A real form can lie above another if it is made at high pressure or temperature. DFT can also misrank two forms, as r²SCAN puts rutile above anatase, and hcp Co above bcc.", "The gap in r²SCAN is typically 20 to 30% too narrow, by our tests."], "values": {"filled_shells": {"P 3p": {"electrons_per_atom": 1.5, "centre_eV": -7.02, "lower_mark_eV": -9.9, "upper_mark_eV": -2.8}, "N 2p": {"electrons_per_atom": 4.4, "centre_eV": -3.98, "lower_mark_eV": -8.9, "upper_mark_eV": -0.8}, "H 1s": {"electrons_per_atom": 0.4, "centre_eV": -7.44, "lower_mark_eV": -10.0, "upper_mark_eV": -4.6}}, "shares_within_0.3_eV_of_the_valence_band_top_percent": {"N 2p": 95, "P 3p": 1, "the rest": 4}, "shares_within_0.3_eV_of_the_conduction_band_bottom_percent": {"P 3p": 44, "N 2p": 11, "H 1s": 10, "the rest": 35}, "shares_of_the_highest_filled_state_percent": {"N 2p": 96, "P 3p": 1, "the rest": 3}, "shares_of_the_lowest_empty_state_percent": {"P 3p": 46, "N 2p": 12, "H 1s": 10, "the rest": 31}}, "structure": {"cell": {"a": 7.924, "b": 4.845, "c": 8.207, "beta": 108.64}, "sites": [["P", "4g", 0.182, 0.1884, 0.3824], ["P", "4g", 0.3177, 0.2934, 0.7679], ["N", "2e", 0, 0.2797, 0.25], ["N", "2f", 0.5, 0.8022, 0.25], ["N", "4g", 0.1654, 0.2832, 0.5726], ["N", "4g", 0.245, 0.1246, 0.8976], ["N", "4g", 0.3382, 0.3805, 0.3401], ["H", "4g", 0.0374, 0.3053, 0.5716], ["H", "4g", 0.46, 0.2909, 0.3677]], "relaxed_in": "r²SCAN", "starting_structure": "a calculated one from the Materials Project"}, "ground_state": {"method": "r²SCAN", "program": "our DFT code", "energy_above_hull_meV_per_atom": 9, "magnetic_order": "none"}, "notes_on_the_results": {"notes": ["The remaining notes are on the crystal's structure and ground state.", "The crystal lies 9 meV per atom above another structure of this formula, one from the Materials Project in space group P2_12_12_1."]}, "run_times": {"this_property": ["Our DFT code, r²SCAN single point with density of states (32 atoms, 80 k-points, 672-point k-mesh for the density of states): 40 s on 16 vCPUs (AMD EPYC)."]}}